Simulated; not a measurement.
{"formula": "TaCoRuIr", "space_group": "Pmmm", "property": "orbital make-up of the electronic states", "method": {"name": "r²SCAN, with Löwdin's projections of the states", "program": "our DFT code", "known_error": "In our tests on 61 crystals, our DFT code and VASP agreed within 0.05 eV on a centre and 1 point on a share nine times in ten, but another choice of orbitals often changes a share by 10 to 60% of itself, and typically moves a centre by 0.1 eV, or by 0.3 for an early metal's d and 0.7 for a metal's p."}, "notes": ["Our DFT code projects the states on free atoms' orbitals, made orthogonal by Löwdin's method, and our own script averages over energy, so counts and shares are approximate.", "A shell's centre is the mean energy of the middle 80% of its filled states, over all its element's atoms, and its marks are the means around their 10% and 90% points. Its count includes its share of the bonds, so a formally empty shell has one too.", "Energies are from the Fermi level, and states are counted down to −12 eV, or −17 for Ta 5d. A shell may have gaps between its marks, so its centre is a mean and needn't be a level. Weight in a distant band can pull a mark far out, and the centre too.", "Densities of states are of both spins, and are converged to about 5%, except beside narrow peaks and in dips. Those at the Fermi level are averaged over about 0.1 eV, so beside a steep edge they take in its tail.", "The rest of the states lies in shells that aren't named, such as most elements' outer s, or in no orbital, as between the atoms. Most metals' empty p shells aren't projected on, so their neighbours' counts and shares take in part of that weight.", "These states are calculated without spin–orbit coupling, which would split Ir 5d and Ta 5d.", "The remaining notes are on the crystal's structure and ground state.", "r²SCAN puts the magnetic metals Cr, Fe and Co too low in energy beside many of their compounds, so one that has been made can seem unstable, most of all where that element is among its competing phases.", "r²SCAN can give a metal moments that are too large, or that the real one lacks, and can choose the wrong order."], "structure": {"cell": {"a": 3.727, "b": 3.863, "c": 3.869}, "sites": [["Ta", "1a", 0, 0, 0], ["Co", "1g", 0, 0.5, 0.5], ["Ru", "1f", 0.5, 0.5, 0], ["Ir", "1d", 0.5, 0, 0.5]], "relaxed_in": "r²SCAN", "starting_structure": "a calculated one from the Alexandria database"}, "values": {"filled_shells": {"Ta 5d": {"electrons_per_atom": 3.9, "centre_eV": -3.37, "lower_mark_eV": -5.8, "upper_mark_eV": -0.9}, "Co 3d": {"electrons_per_atom": 7.7, "centre_eV": -2.13, "lower_mark_eV": -4.4, "upper_mark_eV": -0.6}, "Ru 4d": {"electrons_per_atom": 7.3, "centre_eV": -2.79, "lower_mark_eV": -5.3, "upper_mark_eV": -0.7}, "Ir 5d": {"electrons_per_atom": 7.9, "centre_eV": -3.47, "lower_mark_eV": -5.5, "upper_mark_eV": -1.0}}, "states_at_the_fermi_level_per_eV_per_atom": 0.65, "mean_states_per_eV_per_atom_in_ranges_from_the_fermi_level": {"−1.5 to 0 eV": 1.18, "−0.3 to 0 eV": 0.79, "0 to 0.3 eV": 0.6, "0 to 1.5 eV": 0.55}, "shares_at_the_fermi_level_percent": {"Ru 4d": 33, "Co 3d": 28, "Ir 5d": 19, "Ta 5d": 9, "the rest": 12}, "states_at_the_fermi_level_per_eV_per_atom_of_its_element": {"Ta 5d": 0.23, "Co 3d": 0.71, "Ru 4d": 0.86, "Ir 5d": 0.48}}, "ground_state": {"method": "r²SCAN", "program": "our DFT code", "energy_above_hull_meV_per_atom": 58, "magnetic_order": "antiferromagnetic"}, "notes_on_the_results": {"notes": ["Within 1.5 eV of the Fermi level the density of states, per eV and atom and averaged over about 0.1 eV, is highest (1.53) at −1.00 eV. Within 1.5 eV of the Fermi level it is lowest (0.42) at +1.25 eV."]}, "run_times": {"this_property": ["Our DFT code, r²SCAN single point with density of states (8 atoms, 450 k-points, 2,754-point k-mesh for the density of states, spin-polarised): 33 s on 16 vCPUs (AMD EPYC)."]}}